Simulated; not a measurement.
{"formula": "C10H10Cl6N2Os", "space_group": "Ibam", "property": "Bader charges", "method": {"name": "r²SCAN+rVV10, with Bader's analysis of the density", "program": "our DFT code", "known_error": "In our tests on over 100 crystals, our DFT code's and VASP's mean charges of an element differed by 0.01 e in the median, and by about 0.3 e at most, in perchlorates, where our DFT code's match a calculation with all the electrons."}, "notes": ["Sites are numbered by element in the order of the structure's list, and are given only where an element's atoms differ by 0.05 e or more.", "A Bader charge is not an oxidation state: in a salt it's usually smaller, and in an alloy it also counts how the atoms share the space.", "Our own script averages the atoms' charges, and gives any maximum of the density on a bond between two like atoms of a non-metal or metalloid to those atoms.", "The values leave out spin–orbit coupling.", "The remaining notes are on the crystal's structure and ground state.", "Without a U, the gap in r²SCAN+rVV10 of a compound with moments on an open d shell can be several times too narrow.", "The magnetic orders were compared without spin–orbit coupling, which is strong on Os, and can change which is lowest.", "r²SCAN+rVV10 can choose the wrong magnetic order, or give one to a crystal that really has none."], "values": {"mean_charges_e": {"N": -1.36, "H": 0.23, "Os": 1.53, "C": 0.2, "Cl": -0.53}, "charges_of_unlike_sites_e": {"H1": 0.5, "H2": 0.18, "H3": 0.15, "C1": 0.0, "C2": 0.47, "C3": 0.04, "Cl1": -0.57, "Cl2": -0.53, "Cl3": -0.5}, "mean_basin_volumes_Å3": {"N": 13.4, "H": 4.5, "Os": 13.6, "C": 10.3, "Cl": 27.9}}, "structure": {"cell": {"a": 7.108, "b": 12.754, "c": 15.696}, "sites": [["N", "8g", 0, 0.2285, 0.25], ["H", "8g", 0, 0.148, 0.25], ["H", "16k", 0.0913, 0.2303, 0.1246], ["H", "16k", 0.0984, 0.4263, 0.1196], ["Os", "4c", 0, 0, 0], ["C", "8g", 0, 0.4422, 0.25], ["C", "16k", 0.0526, 0.2786, 0.1785], ["C", "16k", 0.0533, 0.3867, 0.177], ["Cl", "8h", 0, 0, 0.1503], ["Cl", "8j", 0.1554, 0.8381, 0], ["Cl", "8j", 0.2121, 0.5836, 0]], "relaxed_in": "r²SCAN+rVV10", "starting_structure": "a measured one from the Crystallography Open Database"}, "ground_state": {"method": "r²SCAN+rVV10", "program": "our DFT code", "energy_above_hull_meV_per_atom": 161, "magnetic_order": "antiferromagnetic"}, "run_times": {"this_property": ["Our DFT code, r²SCAN+rVV10 single point with Bader charges, with its SCF unconverged (116 atoms, 32 k-points, spin-polarised): 16 min on 16 vCPUs (Intel Xeon).", "Our DFT code, r²SCAN+rVV10 single point with Bader charges (116 atoms, 32 k-points, spin-polarised): 12 min on 32 vCPUs (AMD EPYC).", "Together these used 11 vCPU-hours."]}}